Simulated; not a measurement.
{"formula": "Sr5Ga6O14", "space_group": "P2_1/c", "property": "electric field gradients and quadrupole couplings", "method": {"name": "r²SCAN", "program": "dft", "known_error": "In our tests on 74 crystals, 83 quadrupole couplings of various elements lay typically 10% from the measured ones, and within 25% four times in five, though small ones can be far off."}, "notes": ["The gradients are for atoms at rest. Vzz is the tensor's principal value of largest size. A coupling is the size of eQVzz/h, for the isotope's tabulated quadrupole moment Q (Stone, IAEA, INDC(NDS)-0833, 2021). A site's number counts its element's sites in the structure's order.", "The remaining notes are on the crystal's structure and ground state.", "The measured crystal that matches it was made under high pressure, and may be only metastable at normal pressure.", "The gap in r²SCAN is typically 20 to 30% too narrow, by our tests."], "caution": "Some of these results are doubtful; see the notes after them.", "values": {"sites": {"Sr1": {"Vzz_1e21_V_per_m2": -11.6, "asymmetry": 0.38, "isotope": "87Sr", "quadrupole_coupling_size_MHz": 85.5, "highest_NQR_line_MHz": 14.1}, "Sr2": {"Vzz_1e21_V_per_m2": 6.92, "asymmetry": 0.85, "isotope": "87Sr", "quadrupole_coupling_size_MHz": 51.0, "highest_NQR_line_MHz": 7.99}, "Sr3": {"Vzz_1e21_V_per_m2": -6.96, "asymmetry": 0.35, "isotope": "87Sr", "quadrupole_coupling_size_MHz": 51.3, "highest_NQR_line_MHz": 8.47}, "Ga1": {"Vzz_1e21_V_per_m2": -7.3, "asymmetry": 0.24, "Vzz_axis": "towards a neighbouring O", "isotope": "69Ga", "quadrupole_coupling_size_MHz": 30.2, "highest_NQR_line_MHz": 15.2}, "Ga2": {"Vzz_1e21_V_per_m2": -2.99, "asymmetry": 0.76, "Vzz_axis": "towards a neighbouring O", "isotope": "69Ga", "quadrupole_coupling_size_MHz": 12.4, "highest_NQR_line_MHz": 6.76}, "Ga3": {"Vzz_1e21_V_per_m2": -5.2, "asymmetry": 0.28, "Vzz_axis": "towards a neighbouring O", "isotope": "69Ga", "quadrupole_coupling_size_MHz": 21.5, "highest_NQR_line_MHz": 10.9}, "O1": {"Vzz_1e21_V_per_m2": 6.89, "asymmetry": 0.65, "isotope": "17O", "quadrupole_coupling_size_MHz": 4.26, "highest_NQR_line_MHz": 1.2}, "O2": {"Vzz_1e21_V_per_m2": 6.8, "asymmetry": 0.09, "isotope": "17O", "quadrupole_coupling_size_MHz": 4.21, "highest_NQR_line_MHz": 1.26}, "O3": {"Vzz_1e21_V_per_m2": 6.08, "asymmetry": 0.83, "isotope": "17O", "quadrupole_coupling_size_MHz": 3.76, "highest_NQR_line_MHz": 1.02}, "O4": {"Vzz_1e21_V_per_m2": 6.2, "asymmetry": 0.71, "isotope": "17O", "quadrupole_coupling_size_MHz": 3.84, "highest_NQR_line_MHz": 1.07}, "O5": {"Vzz_1e21_V_per_m2": -6.5, "asymmetry": 0.83, "isotope": "17O", "quadrupole_coupling_size_MHz": 4.02, "highest_NQR_line_MHz": 1.09}, "O6": {"Vzz_1e21_V_per_m2": 6.75, "asymmetry": 0.26, "isotope": "17O", "quadrupole_coupling_size_MHz": 4.18, "highest_NQR_line_MHz": 1.24}, "O7": {"Vzz_1e21_V_per_m2": 5.77, "asymmetry": 0.94, "isotope": "17O", "quadrupole_coupling_size_MHz": 3.57, "highest_NQR_line_MHz": 0.953}}}, "structure": {"cell": {"a": 8.155, "b": 8.191, "c": 10.895, "beta": 92.34}, "sites": [["Sr", "2a", 0, 0, 0], ["Sr", "4e", 0.1594, 0.09, 0.469], ["Sr", "4e", 0.4083, 0.7477, 0.0026], ["Ga", "4e", 0.1043, 0.7286, 0.7394], ["Ga", "4e", 0.2688, 0.0862, 0.753], ["Ga", "4e", 0.3867, 0.0597, 0.2122], ["O", "4e", 0.1015, 0.1816, 0.8378], ["O", "4e", 0.1058, 0.7208, 0.9056], ["O", "4e", 0.1631, 0.5774, 0.1618], ["O", "4e", 0.228, 0.5819, 0.6514], ["O", "4e", 0.3369, 0.2381, 0.6387], ["O", "4e", 0.4133, 0.0586, 0.3772], ["O", "4e", 0.4243, 0.0104, 0.8654]], "relaxed_in": "r²SCAN", "starting_structure": "a measured one from the Crystallography Open Database"}, "ground_state": {"method": "r²SCAN", "program": "dft", "energy_above_hull_meV_per_atom": 4, "magnetic_order": "none"}, "notes_on_the_results": {"notes": ["By Löwdin's projections, Ga1's p orbital along the axis of Vzz holds 0.45 electrons, and the two across it 0.42 each on average; Ga2's p orbital along the axis of Vzz holds 0.44 electrons, and the two across it 0.42 each on average; Ga3's p orbital along the axis of Vzz holds 0.45 electrons, and the two across it 0.43 each on average. These counts move charge from anions to cations, so they compare only between sites with like neighbours, and to about 0.03 electron. So small an imbalance says little about the gradient.", "Where the asymmetry is near 1, Vzz's sign and axis say little."]}, "run_times": {"this_property": ["r²SCAN single point with electric field gradients (50 atoms, 60 k-points): 14 s on 16 vCPUs (AMD EPYC).", "r²SCAN single point (50 atoms, 60 k-points): 26 s on 16 vCPUs (AMD EPYC).", "Together these used 11 vCPU-minutes."]}}